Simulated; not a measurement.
{"formula": "Zr2CoRh", "space_group": "Pmc2_1", "property": "magnetic ground state among collinear orders", "method": {"name": "r²SCAN", "program": "dft", "known_error": "On metals of V to Ni other than oxides and halides in our tests, it told rightly whether a magnet has a net moment or is an antiferromagnet in 82 of 96, made strong magnets' net moments 14% too large on average, and gave moments to 13 of 22 that have no magnetic order. Its competing phases and elements may have used any of our builds. Put on one zero, their energies agreed within 0.13 meV per atom in nine of ten, but about one magnetic run in fifty ended in another state."}, "notes": ["The moments are spins alone, and a site's is that within a sphere whose radius is about 0.4 of its atom's shortest bond.", "A label such as Zr1 counts that element's sites, in the structure's order.", "r²SCAN puts the magnetic metals Cr, Fe and Co too low in energy beside many of their compounds, so one that has been made can seem unstable, most of all where that element is among its competing phases.", "Plain r²SCAN's moments in the antiferromagnetic metals that we tested were about right where the measured ones are large, but 1 to 2 μB too high where those are about 2 μB or less. Plain r²SCAN also gives moments, small or large, to many metals that have no magnetic order."], "caution": "Some of these results are doubtful; see the notes after them.", "values": {"magnetic_order": "antiferromagnetic", "kind_of_order_is_decided_in_this_method": true, "net_moment_μB_per_formula_unit": 0.0, "site_moments_μB": {"Zr1": [0.06, -0.06], "Co": [0.83, -0.83]}, "list_of_orders": [{"order": "the ground state's order (spins opposed in none of the Co–Co pairs at 3.16 Å, all at 4.36 Å and all at 5.19 Å)", "energy_meV_per_magnetic_atom": -9.7}, {"order": "spins opposed in none of the Co–Co pairs at 3.16 Å, none at 4.36 Å and all at 5.19 Å", "energy_meV_per_magnetic_atom": -6.3}, {"order": "parallel spins on Co", "energy_meV_per_magnetic_atom": 0}, {"order": "spins opposed in none of the Co–Co pairs at 3.16 Å, all at 4.36 Å and none at 5.19 Å", "energy_meV_per_magnetic_atom": 0.2}, {"order": "spins opposed in all of the Co–Co pairs at 3.16 Å, none at 4.36 Å and all at 5.19 Å (0.6 μB on Co)", "energy_meV_per_magnetic_atom": 7.4}]}, "structure": {"cell": {"a": 4.356, "b": 5.187, "c": 6.098}, "sites": [["Zr", "2a", 0, 0.1224, 0], ["Zr", "2b", 0.5, 0.3982, 0.353], ["Co", "2a", 0, 0.4175, 0.6285], ["Rh", "2b", 0.5, 0.0883, 0.7188]], "relaxed_in": "r²SCAN", "starting_structure": "a calculated one from the Open Quantum Materials Database"}, "ground_state": {"method": "r²SCAN", "program": "dft", "energy_above_hull_meV_per_atom": 75}, "notes_on_the_results": {"notes": ["By their coarse meshes of k-points, the list's energies can be several meV off.", "Spins are parallel out to 3.17 Å, and opposed in all of the Co–Co pairs at 4.36 Å and in all at 5.19 Å. The spins form alternating (110) layers, 3.3 Å apart.", "This is the lowest state found from 13 collinear starts. The list's distances and energies, per Co, are from rougher runs with fewer k-points, on the structure relaxed from parallel spins. With the two compared states relaxed and with the full k-points, this state lies 10.6 meV per Co below the state whose large Co spins are parallel. The list leaves out further states, from +0.4 up."]}}